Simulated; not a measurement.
{"formula": "Na2MgHf2S6", "space_group": "C2/m", "property": "Bader charges", "method": {"name": "r²SCAN, with Bader's analysis of the density", "program": "our DFT code", "known_error": "In our tests on over 100 crystals, our DFT code's and VASP's mean charges of an element differed by 0.01 e in the median, and by about 0.3 e at most, in perchlorates, where our DFT code's match a calculation with all the electrons."}, "notes": ["A Bader charge is not an oxidation state: in a salt it's usually smaller, and in an alloy it also counts how the atoms share the space.", "Our own script averages the atoms' charges, and gives any maximum of the density on a bond between two like atoms of a non-metal or metalloid to those atoms.", "The values leave out spin–orbit coupling.", "The remaining notes are on the crystal's structure and ground state.", "The gap in r²SCAN is typically 20 to 30% too narrow, by our tests."], "structure": {"cell": {"a": 6.391, "b": 11.158, "c": 7.011, "beta": 107.39}, "sites": [["Na", "4g", 0, 0.1639, 0], ["Mg", "2c", 0, 0, 0.5], ["Hf", "4h", 0, 0.3337, 0.5], ["S", "4i", 0.2696, 0, 0.2874], ["S", "8j", 0.2405, 0.1719, 0.7142]], "relaxed_in": "r²SCAN", "starting_structure": "a calculated one from the Alexandria database"}, "values": {"mean_charges_e": {"Na": 0.87, "Mg": 1.71, "Hf": 2.28, "S": -1.34}, "mean_basin_volumes_Å3": {"Na": 9.3, "Mg": 5.7, "Hf": 12.1, "S": 31.4}}, "ground_state": {"method": "r²SCAN", "program": "our DFT code", "energy_above_hull_meV_per_atom": 0, "magnetic_order": "none"}, "run_times": {"this_property": ["Our DFT code, r²SCAN single point with Bader charges (11 atoms, 180 k-points): 30 s on 4 vCPUs (Intel Xeon)."]}}